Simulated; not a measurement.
{"material": "monolayer MoSi₂N₄ on ZrTe₂", "family": "contacts to monolayer semiconductors", "design": {"channel": "MoSi2N4", "contact": "ZrTe2", "face": null}, "system": "monolayer MoSi₂N₄ on ZrTe₂", "channel": "MoSi₂N₄", "contact": "ZrTe₂", "contact_structure": "1T", "contact_face": "(0001)", "method": "One unstrained sheet on a slab of the contact, relaxed in r²SCAN+rVV10 by our DFT code, with 0.1 eV of Gaussian smearing, from a structure that the learned potential PET-MAD had chosen and relaxed. The free sheet's HSE06 band edges, with spin–orbit shifts from r²SCAN in VASP, are placed by the electrostatic potential at the sheet's innermost atoms. The values are the cells' weighted mean.", "check_against_measurements": {"summary": "Against published spectra of 18 monolayers on clean conductors (such as those of Bruix et al.), hole barriers were 0.20 eV off (root mean square, and 0.64 at worst), and the change from one channel to another 0.13 eV off, while three monolayer transistors' electron barriers (Xing et al. and Liu et al.) were 0.16 to 0.63 eV under the calculated ones. The change from one contact to another is much less sure: in those spectra it was 0.23 eV off, no better than predicting no change (0.20), and in devices, mostly of thicker flakes that were calculated as one sheet, it was 0.34 eV off against 0.42, a gain that rests on one laboratory's series, with only 5 of 14 large calculated changes measured at half their size or more. One more measured contact gave no result, as its relaxation didn't settle. A later comparison, with one spectrum each of MoSSe, WSSe, PtTe₂, phosphorene, arsenene and PbI₂ (such as that of Sakano et al.), was worse: their hole barriers were 0.38 eV off (0.73 for phosphorene), and a change of channel 0.41 eV, against 0.73 for predicting none. Beyond those, only the dichalcogenides of Mo and W, PtSe₂, InSe and GaSe were compared. The other properties, the metallic compounds and most of the other contacts weren't.", "properties": {"electron barrier": {"bar": "missed, with an error of 0.23 eV in a change of contact in spectra, against 0.20 for predicting no change, though it met the bar in devices and, over all the spectra, for a change of channel", "least_change_taken_as_resolved": "0.45 eV"}, "hole barrier": {"bar": "missed, with an error of 0.23 eV in a change of contact in spectra, against 0.20 for predicting no change, though it met the bar in devices and, over all the spectra, for a change of channel", "least_change_taken_as_resolved": "0.45 eV"}}, "failed": {"a barrier's change between two contacts, against spectra": "an error in a change of 0.23 eV, against a bar of 0.40 and 0.20 for predicting no change, though it beat that against devices"}}, "limits": "This is an ideal, clean and static contact to an undoped sheet, unlike a metal that is evaporated straight onto one. The free sheet's edges are moved rigidly, which leaves out the contact's screening of the gap and the mixing of their states. Barriers read from transistors can be far lower. Only pure Fe, Co and Ni have spin, and no charge density wave is looked for, though a contact's free top layer can relax into one. The sheet can shift one thin slab's work function by up to about 0.3 eV.", "definitions": "The electron barrier is the sheet's conduction edge less the Fermi level, and the hole barrier the Fermi level less its valence edge. The spacing is between the two facing planes of atoms. The work of separation parts the two without letting either relax.", "free_sheet": {"structure": "MoSi₂N₄ type (α₁)", "lattice_A": [2.889, 2.889], "ionisation_energy_eV": 5.873, "electron_affinity_eV": 3.496}, "values": {"electron_barrier_eV": 1.359, "hole_barrier_eV": 1.018, "work_function_of_slab_underside_eV": 5.001, "vacuum_level_change_on_adding_sheet_eV": -0.151, "rigid_work_of_separation_J_per_m2": 0.273, "spacing_between_outer_planes_A": 3.518}, "cells": [{"contact_thickness": "2 layers", "contact_strains": [-0.0135, -0.0135], "area_A2": 93.98, "weight": 1, "values": {"electron_barrier_eV": 1.359, "hole_barrier_eV": 1.018, "work_function_of_slab_underside_eV": 5.001, "vacuum_level_change_on_adding_sheet_eV": -0.151, "rigid_work_of_separation_J_per_m2": 0.273, "spacing_between_outer_planes_A": 3.518}, "largest_force_eV_per_A": 0.011, "structure_from_learned_potential": {"cell_A": [[-2.889, 10.009, 0.0], [-7.223, -7.507, 0.0], [0.0, 0.0, 35.146]], "symbols": ["Mo", "N", "Si", "N", "N", "Si", "N", "Mo", "N", "Si", "N", "N", "Si", "N", "Mo", "N", "Si", "N", "N", "Si", "N", "Mo", "N", "Si", "N", "N", "Si", "N", "Mo", "N", "Si", "N", "N", "Si", "N", "Mo", "N", "Si", "N", "N", "Si", "N", "Mo", "N", "Si", "N", "N", "Si", "N", "Mo", "N", "Si", "N", "N", "Si", "N", "Mo", "N", "Si", "N", "N", "Si", "N", "Mo", "N", "Si", "N", "N", "Si", "N", "Mo", "N", "Si", "N", "N", "Si", "N", "Mo", "N", "Si", "N", "N", "Si", "N", "Mo", "N", "Si", "N", "N", "Si", "N", "Te", "Te", "Te", "Te", "Te", "Te", "Te", "Zr", "Zr", "Zr", "Zr", "Zr", "Zr", "Zr", "Te", "Te", "Te", "Te", "Te", "Te", "Te", "Te", "Te", "Te", "Te", "Te", "Te", "Te", "Zr", "Zr", "Zr", "Zr", "Zr", "Zr", "Zr", "Te", "Te", "Te", "Te", "Te", "Te", "Te"], "positions_A": [[-8.139, 3.151, 24.641], [-8.141, 4.82, 25.905], [-8.14, 4.819, 27.639], [-6.695, 3.986, 28.143], [-8.14, 4.822, 23.386], [-8.137, 4.823, 21.648], [-6.693, 3.992, 21.152], [-9.584, 5.654, 24.644], [-9.586, 7.324, 25.905], [-9.585, 7.322, 27.64], [-8.14, 6.488, 28.146], [-9.585, 7.325, 23.386], [-9.582, 7.325, 21.65], [-8.135, 6.494, 21.165], [-11.029, 8.158, 24.642], [-11.03, 9.826, 25.902], [-11.029, 9.824, 27.636], [-9.585, 8.991, 28.144], [-11.03, 9.827, 23.377], [-11.027, 9.827, 21.636], [-9.578, 8.992, 21.152], [-6.695, 5.653, 24.647], [-6.696, 7.323, 25.908], [-6.696, 7.322, 27.642], [-5.25, 6.488, 28.145], [-6.695, 7.324, 23.395], [-6.692, 7.324, 21.663], [-5.252, 6.491, 21.164], [-8.14, 8.157, 24.647], [-8.141, 9.826, 25.905], [-8.14, 9.824, 27.639], [-6.695, 8.991, 28.146], [-8.14, 9.826, 23.386], [-8.136, 9.827, 21.649], [-6.691, 8.99, 21.164], [-9.585, 10.659, 24.641], [-9.585, 12.327, 25.902], [-9.585, 12.326, 27.637], [-8.14, 11.493, 28.143], [-9.585, 12.328, 23.378], [-9.582, 12.328, 21.636], [-8.135, 11.493, 21.148], [-5.249, 8.157, 24.646], [-5.25, 9.826, 25.905], [-5.251, 9.824, 27.639], [-3.805, 8.99, 28.143], [-5.249, 9.827, 23.386], [-5.247, 9.827, 21.648], [-3.806, 8.991, 21.15], [-6.694, 10.659, 24.644], [-6.696, 12.327, 25.904], [-6.695, 12.326, 27.638], [-5.251, 11.493, 28.144], [-6.695, 12.328, 23.382], [-6.692, 12.329, 21.643], [-5.247, 11.494, 21.149], [-8.14, 13.16, 24.642], [-8.14, 14.828, 25.905], [-8.14, 14.828, 27.639], [-6.695, 13.995, 28.144], [-8.14, 14.83, 23.386], [-8.138, 14.831, 21.649], [-6.694, 13.998, 21.148], [-2.36, 8.157, 24.64], [-2.361, 9.825, 25.902], [-2.362, 9.824, 27.636], [-0.917, 8.99, 28.141], [-2.36, 9.826, 23.377], [-2.358, 9.827, 21.635], [-0.914, 8.993, 21.138], [-3.804, 10.659, 24.642], [-3.806, 12.328, 25.904], [-3.806, 12.326, 27.638], [-2.362, 11.492, 28.143], [-3.805, 12.329, 23.382], [-3.803, 12.33, 21.644], [-2.358, 11.499, 21.148], [-5.25, 13.161, 24.642], [-5.251, 14.83, 25.903], [-5.251, 14.828, 27.638], [-3.806, 13.994, 28.144], [-5.251, 14.831, 23.381], [-5.249, 14.831, 21.643], [-3.802, 14.0, 21.149], [-6.695, 15.663, 24.643], [-6.695, 17.332, 25.904], [-6.695, 17.33, 27.639], [-5.25, 16.497, 28.143], [-6.695, 17.334, 23.384], [-6.693, 17.333, 21.646], [-5.25, 16.499, 21.147], [-0.012, -0.012, 17.59], [-2.291, 3.206, 17.602], [-3.946, -0.36, 17.595], [-5.598, -3.952, 17.594], [-4.55, 6.424, 17.595], [-6.215, 2.843, 17.589], [-7.867, -0.719, 17.588], [-2.083, 0.932, 15.809], [-4.355, 4.145, 15.808], [-6.006, 0.57, 15.796], [-7.66, -3.001, 15.808], [-3.736, -2.644, 15.819], [-8.274, 3.79, 15.795], [-2.706, 7.724, 15.794], [-1.883, -1.321, 14.005], [-4.143, 1.897, 14.002], [-5.794, -1.686, 14.005], [-7.452, -5.253, 14.001], [-6.411, 5.117, 14.005], [-8.066, 1.537, 13.993], [-2.494, 5.465, 14.001], [0.0, 0.0, 10.593], [-2.27, 3.217, 10.593], [-3.921, -0.358, 10.593], [-5.572, -3.932, 10.593], [-4.54, 6.434, 10.593], [-6.191, 2.86, 10.593], [-7.842, -0.715, 10.593], [-2.064, 0.953, 8.799], [-4.334, 4.17, 8.799], [-5.985, 0.596, 8.799], [-7.636, -2.979, 8.799], [-3.715, -2.621, 8.799], [-8.255, 3.813, 8.799], [-2.683, 7.745, 8.799], [-1.857, -1.311, 7.0], [-4.128, 1.906, 7.0], [-5.779, -1.668, 7.0], [-7.43, -5.243, 7.0], [-6.398, 5.124, 7.0], [-8.049, 1.549, 7.0], [-2.476, 5.481, 7.0]]}, "structure_after_dft": {"cell_A": [[-2.889, 10.009, 0.0], [-7.223, -7.507, 0.0], [0.0, 0.0, 35.146]], "symbols": ["Mo", "N", "Si", "N", "N", "Si", "N", "Mo", "N", "Si", "N", "N", "Si", "N", "Mo", "N", "Si", "N", "N", "Si", "N", "Mo", "N", "Si", "N", "N", "Si", "N", "Mo", "N", "Si", "N", "N", "Si", "N", "Mo", "N", "Si", "N", "N", "Si", "N", "Mo", "N", "Si", "N", "N", "Si", "N", "Mo", "N", "Si", "N", "N", "Si", "N", "Mo", "N", "Si", "N", "N", "Si", "N", "Mo", "N", "Si", "N", "N", "Si", "N", "Mo", "N", "Si", "N", "N", "Si", "N", "Mo", "N", "Si", "N", "N", "Si", "N", "Mo", "N", "Si", "N", "N", "Si", "N", "Te", "Te", "Te", "Te", "Te", "Te", "Te", "Zr", "Zr", "Zr", "Zr", "Zr", "Zr", "Zr", "Te", "Te", "Te", "Te", "Te", "Te", "Te", "Te", "Te", "Te", "Te", "Te", "Te", "Te", "Zr", "Zr", "Zr", "Zr", "Zr", "Zr", "Zr", "Te", "Te", "Te", "Te", "Te", "Te", "Te"], "positions_A": [[-8.144, 3.147, 24.594], [-8.145, 4.814, 25.841], [-8.144, 4.815, 27.576], [-6.699, 3.981, 28.071], [-8.144, 4.815, 23.352], [-8.144, 4.816, 21.619], [-6.701, 3.984, 21.122], [-9.589, 5.65, 24.596], [-9.59, 7.318, 25.841], [-9.589, 7.318, 27.576], [-8.144, 6.483, 28.072], [-9.589, 7.318, 23.353], [-9.589, 7.318, 21.62], [-8.143, 6.486, 21.134], [-11.034, 8.152, 24.595], [-11.034, 9.82, 25.839], [-11.033, 9.82, 27.574], [-9.589, 8.986, 28.071], [-11.034, 9.82, 23.347], [-11.034, 9.82, 21.611], [-9.586, 8.985, 21.123], [-6.699, 5.649, 24.598], [-6.699, 7.318, 25.843], [-6.699, 7.318, 27.577], [-5.254, 6.483, 28.072], [-6.699, 7.318, 23.358], [-6.7, 7.317, 21.626], [-5.258, 6.483, 21.131], [-8.144, 8.152, 24.598], [-8.144, 9.821, 25.841], [-8.144, 9.82, 27.576], [-6.699, 8.986, 28.072], [-8.144, 9.82, 23.352], [-8.143, 9.819, 21.618], [-6.699, 8.983, 21.132], [-9.589, 10.654, 24.594], [-9.589, 12.322, 25.839], [-9.589, 12.322, 27.574], [-8.144, 11.488, 28.071], [-9.589, 12.322, 23.347], [-9.589, 12.322, 21.611], [-8.143, 11.486, 21.118], [-5.254, 8.152, 24.598], [-5.254, 9.82, 25.841], [-5.255, 9.82, 27.576], [-3.81, 8.986, 28.071], [-5.254, 9.82, 23.352], [-5.254, 9.819, 21.618], [-3.812, 8.984, 21.12], [-6.699, 10.654, 24.596], [-6.699, 12.322, 25.84], [-6.699, 12.322, 27.575], [-5.255, 11.488, 28.071], [-6.699, 12.322, 23.348], [-6.699, 12.321, 21.613], [-5.254, 11.486, 21.118], [-8.144, 13.155, 24.594], [-8.144, 14.823, 25.841], [-8.144, 14.824, 27.576], [-6.699, 13.99, 28.071], [-8.144, 14.824, 23.352], [-8.145, 14.824, 21.618], [-6.701, 13.99, 21.118], [-2.365, 8.152, 24.594], [-2.365, 9.82, 25.839], [-2.365, 9.82, 27.574], [-0.921, 8.986, 28.07], [-2.365, 9.82, 23.346], [-2.366, 9.82, 21.61], [-0.921, 8.986, 21.113], [-3.809, 10.654, 24.594], [-3.81, 12.322, 25.84], [-3.81, 12.322, 27.575], [-2.366, 11.488, 28.071], [-3.81, 12.322, 23.349], [-3.81, 12.323, 21.614], [-2.365, 11.49, 21.118], [-5.255, 13.156, 24.594], [-5.255, 14.824, 25.84], [-5.255, 14.824, 27.575], [-3.81, 13.99, 28.071], [-5.255, 14.824, 23.348], [-5.256, 14.824, 21.613], [-3.809, 13.992, 21.12], [-6.699, 15.658, 24.595], [-6.698, 17.326, 25.84], [-6.699, 17.326, 27.575], [-5.254, 16.492, 28.071], [-6.699, 17.326, 23.351], [-6.7, 17.326, 21.616], [-5.256, 16.492, 21.117], [0.001, -0.002, 17.604], [-2.274, 3.214, 17.608], [-3.926, -0.353, 17.603], [-5.579, -3.94, 17.602], [-4.536, 6.433, 17.603], [-6.196, 2.852, 17.605], [-7.851, -0.714, 17.604], [-2.065, 0.952, 15.807], [-4.338, 4.166, 15.808], [-5.989, 0.592, 15.804], [-7.641, -2.98, 15.808], [-3.718, -2.624, 15.814], [-8.257, 3.809, 15.803], [-2.686, 7.744, 15.801], [-1.864, -1.312, 14.015], [-4.13, 1.905, 14.014], [-5.78, -1.673, 14.016], [-7.433, -5.244, 14.014], [-6.399, 5.124, 14.016], [-8.051, 1.547, 14.01], [-2.48, 5.477, 14.013], [0.0, 0.0, 10.794], [-2.27, 3.217, 10.794], [-3.921, -0.358, 10.794], [-5.572, -3.932, 10.794], [-4.54, 6.434, 10.794], [-6.191, 2.86, 10.794], [-7.842, -0.715, 10.794], [-2.064, 0.953, 9.004], [-4.334, 4.17, 9.004], [-5.985, 0.596, 9.004], [-7.636, -2.979, 9.004], [-3.715, -2.621, 9.004], [-8.255, 3.813, 9.004], [-2.683, 7.745, 9.004], [-1.857, -1.311, 7.204], [-4.128, 1.906, 7.204], [-5.779, -1.668, 7.204], [-7.43, -5.243, 7.204], [-6.398, 5.124, 7.204], [-8.049, 1.549, 7.204], [-2.476, 5.481, 7.204]]}}], "run_times": ["starting structure from the learned potential PET-MAD (133 atoms): 77 s on 16 vCPUs (AMD EPYC).", "r²SCAN+rVV10 relaxation in our DFT code (133 atoms): 609 s on 60 vCPUs (Intel Xeon).", "r²SCAN+rVV10 single point in our DFT code (133 atoms): 258 s on 60 vCPUs (Intel Xeon).", "r²SCAN+rVV10 single points on the whole and its two parts in our DFT code (133 atoms): 177 s on 60 vCPUs (Intel Xeon)."]}